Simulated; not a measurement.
{"property": "binding of a point defect to a dislocation", "host": "InP", "host_structure": "zinc-blende", "dislocation": "perfect 60° dislocation", "burgers_vector": "1/2⟨110⟩, 4.18 Å long", "line": "⟨110⟩", "glide_plane": "{111}", "core": "In core", "form": "glide set, with a 5/7 ring and a single period (rings as seen along the line)", "defect": "Sn in place of In", "series": ["Substitutes for In, and its vacancy, at the perfect 60° dislocation (In core) in InP, by defect", "Sn in place of In at the dislocations of InP, by dislocation"], "definition": "The defect's energy in the perfect crystal less that at its best place found at the core, each over the same cell without it, so that a positive value means attraction. The defect is defined by the atoms added and removed, and may take any shape. The main value has the Fermi level at the middle of each method's own gap, and on each side the charge that HSE06 makes stable there, among those found. The cores' own bands keep their filling.", "cell": "A periodic cell of 576 atoms, 16.7 Å long along the line, has two straight dislocations of opposite sign. Each lies 20 Å from the nearest other, and the cell was strained to cancel its mean stress, except along the line. They were begun undissociated, and the cell is too small for widely split partials. The two cores are chemically unlike, and can carry opposite charges, which shifts each one's electrostatic potential. One dislocation takes the defect.", "method": "Plane-wave PAW DFT in our DFT code, at 0 K, with no vibrations or spin–orbit coupling. Every run has a cutoff of 330 eV (the middle of its fade, and below the program's default for many elements) and Gaussian smearing of 0.01 eV. r²SCAN relaxed the structures, at its own lattice. The values in HSE06 and a dielectric-dependent r²SCAN hybrid (10.3% exact exchange, which is 1/ε∞ in r²SCAN) are single points on those. Each supercell's energy follows our DFT code's search for lower electronic states, magnetic ones included. The reference is a perfect supercell of 576 atoms with the same length along the line. Forces are under 0.02 eV/Å, at the k-point (¼, ¼, ¼). Charged cells have Kumagai and Oba's correction, with r²SCAN's static permittivity (a mean of 12.7), and the two cells are aligned by the potential at the atoms farthest from the cores. A charge counts only where our own test finds its carriers bound to the defect, and not spread through the cell or along a core. A carrier that only a hybrid's own relaxation would trap is missed.", "search": "At the core the learned potential PET-MAD made 56 relaxations, from unlike sites and from random leaps. At each charge of the main search another learned potential relaxed 34 starts. DFT relaxed 26 structures: the lowest of those and some sites picked for their strain or bonding, and at other charges its own lowest and some with a bond opened. The perfect crystal was searched likewise, with 3 in DFT.", "known_errors": "This kind of calculation missed its small check against measurements. In Si, r²SCAN binds neutral O 44% and neutral B 90% more strongly than measured, and neutral Au 53% more weakly, though measurements average over sites. A weaker check of sites, mostly against images of nitride alloys, passed with 9 of 10: in eight cases in GaN, AlN and diamond (four from one experiment) r²SCAN puts the solute on the observed side of the core, as its size alone would, and in GaN it picks the dislocation that gathers more Al, but not the one that gathers more Mg. Binding energies in other hosts, and the charge levels, are unchecked. In 15 repeats, a cell with 1.8 times the atoms changed r²SCAN's binding by 0.025 eV (3%) on average, and by up to 0.08 eV (20%) for a charged dopant in GaAs. In 5, a longer line changed it by 0.016 eV (1%) on average. In 29 random cases, two searches from different seeds, one twice as wide and neither with exchanges of atoms, gave main values within 0.05 eV in 25. For a vacancy and an interstitial in SiC they differed by 0.6 and 0.7 eV (19 and 66%). In 6 cases the energy at some charge differed by over 0.1 eV, so the other charges and the levels are less sure. On 67 bindings in 14 semiconductors, r²SCAN in VASP differed by 0.024 eV (2%) on average, and at most by 0.18 eV (43%), for Cu in InP. That leaves out five in which VASP ended in another spin state, and those in which it gave no value. In 58 tests of r²SCAN, PBEsol and RPBE on small cells, these settings gave forces within 0.5% of those at 600 eV with the default cores.", "doubts": ["A charged defect's binding here includes the electrostatic potential of a charged line, which depends on the distance to the other core, and in a real crystal on its screening."], "charge": {"at_the_core": 1, "in_the_perfect_crystal": 1}, "binding_energy_eV": {"r²SCAN": 0.19, "HSE06": 0.2, "dielectric-dependent r²SCAN hybrid": 0.19}, "agreement": "All find attraction. They span 0.01 eV, or 5% of their mean size.", "by_charge": {"+1": {"r²SCAN at the core": "4 P at 2.49–2.53 Å, 0.0 μB", "r²SCAN in the perfect crystal": "4 P at 2.54 Å, 0.0 μB", "binding_eV": {"r²SCAN": 0.19, "HSE06": 0.2}}, "0": {"r²SCAN at the core": "2 P + 2 In at 2.52–3.12 Å, 1.0 μB", "r²SCAN in the perfect crystal": "leaves electrons in a band"}, "−1": {"r²SCAN at the core": "2 P + 2 In at 2.53–3.06 Å, 0.0 μB", "r²SCAN in the perfect crystal": "leaves electrons in a band"}, "−3": {"r²SCAN at the core": "leaves electrons in a band", "r²SCAN in the perfect crystal": "not calculated"}}, "charge_levels": {"about": "Transitions between the charges that count, in eV above the perfect crystal's valence edge, so with no shallow, hydrogen-like ones. HSE06 has only the charges that r²SCAN makes stable, or nearly so, in or near its gap, at the core or in the crystal. The core's are given only within the window in which the clean core stays neutral, as judged by the clean array's bands and by opening or forming a bond to trap two carriers, with like trials of one.", "r²SCAN": {"crystal's_gap": 1.03, "in_the_perfect_crystal": "none found", "window": [0.22, 0.89], "at_the_core": {"+1/0": 0.52, "0/−1": 0.65}, "binding_eV_with_the_Fermi_level_at_the_window's_ends": [0.19, 0.8]}, "HSE06": {"crystal's_gap": 1.36, "in_the_perfect_crystal": "none found", "window": [0.24, 1.2], "at_the_core": {"+1/0": 0.83, "0/−1": 0.88}, "binding_eV_with_the_Fermi_level_at_the_window's_ends": [0.2, 0.88]}}, "by_place": {"about": "r²SCAN's binding at each unlike place that it relaxed, with the charge +1 there and in the perfect crystal.", "columns": ["x from the core's middle (Å)", "y", "the clean site's volume (% over the crystal's)", "nearest atoms", "binding (eV)"], "rows": [[2.0, 4.3, -5.2, "4 P at 2.49–2.53 Å", 0.19], [2.6, 1.0, 2.7, "3 P + 1 In at 2.51–2.79 Å", 0.16], [-1.5, 4.3, -5.5, "4 P at 2.49–2.53 Å", 0.03], [-9.7, -9.6, 0.0, "4 P at 2.53–2.55 Å", 0.02, "between the dislocations"], [0.1, 1.1, 22.7, "2 P + 1 In at 2.51–2.91 Å", 0.01]]}, "structures_in_r²SCAN": {"about": "Of the main states. Atoms are given in Å from the guest, with z along the line, and at the core y normal to {111}. The crystal's nearest neighbours are 2.56 Å apart. A Löwdin charge depends on its basis, and suits only a comparison of the two places.", "clean_core": {"period_ang": 4.18, "in_8.35_ang_of_line": {"rings_of_3_4_5_or_7_atoms": {"5": 2, "7": 6}, "atoms_without_their_four_usual_neighbours": {"In bonded to 1 In and 2 P": 2, "In bonded to 1 In and 3 P": 2}}, "shortest_and_longest_bonds_ang": {"In–P": [2.48, 2.73], "In–In": [2.75, 2.75]}, "least_and_greatest_bond_angle_deg": [92, 144]}, "at_the_core": {"ang_from_the_core's_middle": 4.8, "side": "the extra half-plane's (compressed)", "clean_site's_Voronoi_volume_percent_over_the_crystal's": -5.2, "clean_site's_neighbours": {"P": 4}, "electron's_potential_energy_at_the_clean_site_over_the_far_atoms'_eV": 0.16, "nearest_atoms": "4 P at 2.49–2.53 Å", "ang_off_its_site": 0.01, "host_atoms_that_moved_over_0.3_bonds": 0, "Lowdin_charge_e": 0.59, "moment_added_to_the_cell_muB": 0.0, "charge_correction_eV": 0.06, "atoms": ["Sn 0.00 0.00 0.00", "P 0.00 2.49 0.05", "P 1.12 -0.89 2.04", "P -2.34 -0.87 0.11", "P 1.11 -0.90 -2.09", "In 0.61 -3.41 1.86", "In -2.02 -3.22 1.08", "In 3.54 -0.13 1.91", "In -3.53 0.00 -1.99", "In 2.45 3.24 -0.06", "In -1.19 3.31 -2.05", "In -1.20 3.31 2.19", "In 0.57 -3.41 -2.28", "In 3.53 -0.13 -2.24", "In -3.53 0.00 2.25", "In -0.01 0.01 4.19", "In -0.01 0.01 -4.20"]}, "in_the_perfect_crystal": {"nearest_atoms": "4 P at 2.54 Å", "ang_off_its_site": 0.0, "host_atoms_that_moved_over_0.3_bonds": 0, "Lowdin_charge_e": 0.59, "moment_added_to_the_cell_muB": 0.0, "charge_correction_eV": 0.06, "atoms": ["Sn 0.00 0.00 0.00", "P -2.39 -0.85 0.00", "P 0.00 2.54 0.00", "P 1.20 -0.85 2.07", "P 1.20 -0.85 -2.07", "In -3.62 0.02 -2.12", "In 1.20 -3.44 -2.08", "In 3.64 0.02 -2.08", "In 3.64 0.02 2.08", "In 1.20 -3.44 2.08", "In -3.62 0.02 2.12", "In -1.22 3.41 2.12", "In -1.22 3.41 -2.12", "In -2.40 -3.44 0.00", "In 2.45 3.41 0.00", "In -0.02 0.02 4.20", "In -0.02 0.02 -4.20"]}}, "run_times": ["r²SCAN relaxation of the host alone in the dipole's cell, with a search for lower electronic states, in our DFT code (576 atoms): 53 s on one H200.", "a search of a defect's sites and shapes, with the learned potential PET-MAD, 2 runs (576 atoms): 189 to 217 s each on 16 vCPUs (AMD EPYC, Intel Xeon).", "r²SCAN relaxation of the defect in the dipole's cell, with a search for lower electronic states, in our DFT code, 26 runs (576 atoms): 49 to 170 s each on one H100.", "relaxations with a learned potential, and not DFT, 7 runs (576 atoms): 5 to 9 s each on one shared H100.", "r²SCAN relaxation of the host after the guest has left, in the dipole's cell, with a search for lower electronic states, in our DFT code, 4 runs (576 atoms): 57 to 59 s each on one H100.", "HSE06 single point of the defect in the dipole's cell, with a search for lower electronic states, in our DFT code, 3 runs (576 atoms): 115 to 135 s each on one H100.", "HSE06 single point of the host alone in the dipole's cell, with a search for lower electronic states, in our DFT code (576 atoms): 116 s on one H100.", "r²SCAN relaxation of carriers that the clean core traps, in the dipole's cell, with a search for lower electronic states, in our DFT code, 6 runs (576 atoms): 145 to 476 s each on one H100.", "HSE06 single point of carriers that the clean core traps, in the dipole's cell, with a search for lower electronic states, in our DFT code, 3 runs (576 atoms): 125 to 128 s each on one H100.", "dielectric-dependent r²SCAN hybrid single point of the defect in the dipole's cell, with a search for lower electronic states, in our DFT code (576 atoms): 157 s on one H100.", "dielectric-dependent r²SCAN hybrid single point of the host alone in the dipole's cell, with a search for lower electronic states, in our DFT code (576 atoms): 153 s on one H100.", "r²SCAN relaxation of the host alone in the perfect supercell, with a search for lower electronic states, in our DFT code (576 atoms): 46 s on one H100.", "r²SCAN relaxation of the defect in the perfect supercell, with a search for lower electronic states, in our DFT code, 3 runs (576 atoms): 51 to 76 s each on one H100.", "HSE06 single point of the defect in the perfect supercell, with a search for lower electronic states, in our DFT code (576 atoms): 124 s on one H100.", "HSE06 single point of the host alone in the perfect supercell, with a search for lower electronic states, in our DFT code (576 atoms): 111 s on one H200.", "dielectric-dependent r²SCAN hybrid single point of the defect in the perfect supercell, with a search for lower electronic states, in our DFT code (576 atoms): 165 s on one H100.", "dielectric-dependent r²SCAN hybrid single point of the host alone in the perfect supercell, with a search for lower electronic states, in our DFT code (576 atoms): 148 s on one H200."]}